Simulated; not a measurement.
{"formula": "Ca2MnZrO6", "space_group": "P2_1/c", "property": "orbital make-up of the electronic states", "method": {"name": "r²SCAN+U (U = 1.7 eV on Mn), with Löwdin's projections of the states", "program": "our DFT code", "known_error": "In our tests on eleven compounds of Cr to Ni, VASP's U, which acts on other orbitals than our DFT code's, gave the d states 1 to 9 points more of the valence edge, in one made the lowest empty state another band's, and moved the d states' centre up by up to 0.4 eV and the anion's p down by up to 0.6 in the five where those were compared, while another choice of orbitals often changes a share by 10 to 60% of itself."}, "notes": ["Our DFT code projects the states on free atoms' orbitals, made orthogonal by Löwdin's method, and our own script averages over energy, so counts and shares are approximate.", "A shell's centre is the mean energy of the middle 80% of its filled states, over all its element's atoms, and its marks are the means around their 10% and 90% points. Its count includes its share of the bonds, so a formally empty shell has one too.", "What a shell has below the lowest energy that is counted, as in the 2s bands of N, O and F, is left out, so its count can be short.", "Energies are from the valence-band top, and states are counted down to −12 eV. A shell may have gaps between its marks, so its centre is a mean and needn't be a level. Weight in a distant band can pull a mark far out, and the centre too.", "The U lowers the filled states of the shell that it acts on and raises the empty ones, so these figures depend on its size.", "The shares of the highest filled and the lowest empty state are means over any states that are degenerate with them. Those within 0.3 eV can differ, since a flatter band nearby can outweigh that state.", "The rest of the states lies in shells that aren't named, such as most elements' outer s, or in no orbital, as between the atoms. Most metals' empty p shells aren't projected on, so their neighbours' counts and shares take in part of that weight.", "The empty d shell of Ca is projected on for the shares, and not for the counts.", "The d shell of Ca is wide enough to take in part of the neighbours' states, so its weight in the filled states can be too high.", "The remaining notes are on the crystal's structure and ground state.", "In our tests on oxides, the gap in r²SCAN with a U missed measured ones by 0.5 eV on average, and was about as often too wide as too narrow.", "r²SCAN+U can choose the wrong magnetic order, or give one to a crystal that really has none."], "caution": "The crystal's structure or ground state is in some doubt; see the notes after the results.", "values": {"filled_shells": {"Mn 3d": {"electrons_per_atom": 4.8, "centre_eV": -3.44, "lower_mark_eV": -4.7, "upper_mark_eV": -0.6}, "Zr 4d": {"electrons_per_atom": 1.9, "centre_eV": -2.79, "lower_mark_eV": -4.4, "upper_mark_eV": -1.1}, "O 2p": {"electrons_per_atom": 5.1, "centre_eV": -1.77, "lower_mark_eV": -4.0, "upper_mark_eV": -0.2}}, "shares_within_0.3_eV_of_the_valence_band_top_percent": {"O 2p": 90, "Mn 3d": 5, "Ca 3d": 2, "the rest": 2}, "shares_within_0.3_eV_of_the_conduction_band_bottom_percent": {"Mn 3d": 52, "O 2p": 25, "Zr 4d": 12, "Ca 3d": 1, "the rest": 9}, "shares_of_the_highest_filled_state_percent": {"O 2p": 95, "Mn 3d": 1, "Ca 3d": 1, "the rest": 3}, "shares_of_the_lowest_empty_state_percent": {"Mn 3d": 54, "O 2p": 21, "Zr 4d": 16, "Ca 3d": 1, "the rest": 9}}, "structure": {"cell": {"a": 5.425, "b": 5.532, "c": 9.414, "beta": 124.82}, "sites": [["Ca", "4e", 0.2381, 0.0454, 0.749], ["Mn", "2a", 0, 0, 0], ["Zr", "2d", 0.5, 0, 0.5], ["O", "4e", 0.1495, 0.2181, 0.4552], ["O", "4e", 0.2372, 0.6978, 0.4557], ["O", "4e", 0.3231, 0.0241, 0.2384]], "relaxed_in": "r²SCAN+U (U = 1.7 eV on Mn)", "starting_structure": "a calculated one from the Alexandria database"}, "ground_state": {"method": "r²SCAN+U", "program": "our DFT code", "energy_above_hull_meV_per_atom": 3, "magnetic_order": "antiferromagnetic"}, "notes_on_the_results": {"notes": ["The remaining notes are on the crystal's structure and ground state.", "In rougher runs, whose k-points may differ, another magnetic order has nearly the lowest one's energy, and a gap in r²SCAN+U that is about 0.3 eV wider."]}, "run_times": {"this_property": ["Our DFT code, r²SCAN+U single point with density of states, 2 runs (20 atoms, 100 k-points, 700-point k-mesh for the density of states, spin-polarised): 1.7 to 2.3 min each on 16 vCPUs (AMD EPYC).", "Of these, the runs added for the analysis of the shells (methods run: r²SCAN+U) used 28 vCPU-minutes.", "Of these, the runs added for the analysis of the band edges (methods run: r²SCAN+U) used 37 vCPU-minutes.", "A calculation may also rest on runs that weren't added for it."]}}